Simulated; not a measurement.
{"material": "amorphous Sr₀.₈Y₀.₂O₁.₁ on GaN", "family": "amorphous insulators on GaN and silicon carbide", "design": {"channel": "GaN", "host": "Sr", "guest": "Y", "share": 0.2, "nitrogen": 0}, "what": "one periodic stack of partly crystallised Sr₀.₈Y₀.₂O₁.₁ and GaN(0001), with two interfaces", "formula": "Ga120Sr40Y10H18N120O64", "method": "Quenched from the melt with the learned potential PET-MAD, and partly relaxed in r²SCAN with the channel's inner planes held. The barriers use this stack's line-up, HSE06 edges for the channel, and dielectric-dependent PBE0 edges for the vibrating glass. The channel is two mirrored halves, whose backs are capped with hydrogen and face each other across a gap.", "check_against_measurements": {"summary": "Barriers for holes were compared with 18 photoemission values from three groups, mostly of simple oxides on GaN. A change of insulator within one group's values was 0.63 eV off, against 1.03 eV for predicting no change, but among the metal oxides alone it was hardly better than predicting no change. Barriers for electrons failed the same check (1.6 eV off, no better than no change), and oxynitrides, the interface's own dipole and the other properties are unchecked.", "properties": {"barrier for holes": {"bar": "missed, with an error in a change of 0.63 eV, where 0.5 was allowed and predicting no change gives 1.03", "least_change_taken_as_resolved": "0.65 eV"}}, "failed": {"barrier for electrons": "an error in a change of 1.63 eV, against a bar of 0.50 and 1.60 for predicting no change"}}, "known_limit": "Against 12 measured cases on GaN and SiC, ten of this method's conduction edges were within about 0.8 eV, as often high as low. MgO's was about 3 eV too low, and that of an oxide of Al and Ti 1.5 eV too high. So a change in the barrier for electrons between insulators was no better than predicting none.", "caveats": ["By our own rule, a cell is partly crystallised if its cations' strongest Bragg peak is over half a perfect crystal's. Glassy ones have 0.15 to 0.4 of it, and some lie between.", "The hybrid's gaps of these glasses can miss those of real films by about 2 eV either way. Silica's is 9.9 eV against a measured 8.9 (Afanas'ev and Stesmans, 2000), and MgO's barriers on GaN are 2.3 eV for holes and 0.1 for electrons, against a measured 1.2 and 2.8 (Supardan and colleagues, 2019)."], "quench_ps": 13.8, "partly_crystallised": true, "strongest_bragg_peak_of_the_cations": 0.625, "barriers_ev": {"electrons": 0.621, "holes": 0.676}, "r2scan_gap_at_one_k_point_ev": 1.996, "largest_force_left_ev_angstrom": 0.083, "structure_from_learned_potential": {"lattice_angstrom": [[9.567, 5.524, 0.0], [-9.567, 5.524, 0.0], [0.0, 0.0, 52.199]], "sites_fractional": [["Ga", 0.0056, 0.4958, 0.5405], ["Ga", 0.1559, 0.8219, 0.5383], ["Ga", 0.9981, 0.0096, 0.5391], ["Ga", 0.165, 0.3326, 0.5298], ["Ga", 0.3332, 0.6743, 0.5398], ["Ga", 0.3363, 0.1617, 0.5404], ["Ga", 0.4851, 0.4896, 0.54], ["Ga", 0.6719, 0.829, 0.5394], ["Ga", 0.4993, 0.9975, 0.5294], ["Ga", 0.6671, 0.3373, 0.5386], ["Ga", 0.8322, 0.6659, 0.5325], ["Ga", 0.8193, 0.1559, 0.5399], ["N", 0.1645, 0.662, 0.5251], ["N", 0.3263, 0.9909, 0.5254], ["N", 0.1724, 0.1669, 0.5252], ["N", 0.3296, 0.5058, 0.5249], ["N", 0.5057, 0.8318, 0.5252], ["N", 0.4962, 0.3301, 0.526], ["N", 0.658, 0.6549, 0.5257], ["N", 0.83, 0.9983, 0.5251], ["N", 0.6636, 0.1697, 0.5243], ["N", 0.841, 0.5015, 0.5259], ["N", 0.9963, 0.8394, 0.5255], ["N", 0.9902, 0.3226, 0.5256], ["Ga", 0.1665, 0.6655, 0.4884], ["Ga", 0.3302, 0.9991, 0.4874], ["Ga", 0.1676, 0.1644, 0.4874], ["Ga", 0.3354, 0.5031, 0.4874], ["Ga", 0.5008, 0.8306, 0.4874], ["Ga", 0.4993, 0.333, 0.4888], ["Ga", 0.6642, 0.665, 0.4879], ["Ga", 0.8329, 0.9999, 0.4883], ["Ga", 0.6687, 0.1693, 0.487], ["Ga", 0.8349, 0.4991, 0.4879], ["Ga", 0.0006, 0.8355, 0.4877], ["Ga", 0.9963, 0.3321, 0.4876], ["N", 0.0, 0.5, 0.4755], ["N", 0.1667, 0.8333, 0.4755], ["N", 0.0, 0.0, 0.4755], ["N", 0.1667, 0.3333, 0.4755], ["N", 0.3333, 0.6667, 0.4755], ["N", 0.3333, 0.1667, 0.4755], ["N", 0.5, 0.5, 0.4755], ["N", 0.6667, 0.8333, 0.4755], ["N", 0.5, 0.0, 0.4755], ["N", 0.6667, 0.3333, 0.4755], ["N", 0.8333, 0.6667, 0.4755], ["N", 0.8333, 0.1667, 0.4755], ["Ga", 0.0, 0.5, 0.438], ["Ga", 0.1667, 0.8333, 0.438], ["Ga", 0.0, 0.0, 0.438], ["Ga", 0.1667, 0.3333, 0.438], ["Ga", 0.3333, 0.6667, 0.438], ["Ga", 0.3333, 0.1667, 0.438], ["Ga", 0.5, 0.5, 0.438], ["Ga", 0.6667, 0.8333, 0.438], ["Ga", 0.5, 0.0, 0.438], ["Ga", 0.6667, 0.3333, 0.438], ["Ga", 0.8333, 0.6667, 0.438], ["Ga", 0.8333, 0.1667, 0.438], ["N", 0.1667, 0.6667, 0.4257], ["N", 0.3333, 1.0, 0.4257], ["N", 0.1667, 0.1667, 0.4257], ["N", 0.3333, 0.5, 0.4257], ["N", 0.5, 0.8333, 0.4257], ["N", 0.5, 0.3333, 0.4257], ["N", 0.6667, 0.6667, 0.4257], ["N", 0.8333, 1.0, 0.4257], ["N", 0.6667, 0.1667, 0.4257], ["N", 0.8333, 0.5, 0.4257], ["N", 0.0, 0.8333, 0.4257], ["N", 1.0, 0.3333, 0.4257], ["Ga", 0.1667, 0.6667, 0.3882], ["Ga", 0.3333, 1.0, 0.3882], ["Ga", 0.1667, 0.1667, 0.3882], ["Ga", 0.3333, 0.5, 0.3882], ["Ga", 0.5, 0.8333, 0.3882], ["Ga", 0.5, 0.3333, 0.3882], ["Ga", 0.6667, 0.6667, 0.3882], ["Ga", 0.8333, 1.0, 0.3882], ["Ga", 0.6667, 0.1667, 0.3882], ["Ga", 0.8333, 0.5, 0.3882], ["Ga", 0.0, 0.8333, 0.3882], ["Ga", 1.0, 0.3333, 0.3882], ["N", 0.0, 0.5, 0.376], ["N", 0.1667, 0.8333, 0.376], ["N", 0.0, 0.0, 0.376], ["N", 0.1667, 0.3333, 0.376], ["N", 0.3333, 0.6667, 0.376], ["N", 0.3333, 0.1667, 0.376], ["N", 0.5, 0.5, 0.376], ["N", 0.6667, 0.8333, 0.376], ["N", 0.5, 0.0, 0.376], ["N", 0.6667, 0.3333, 0.376], ["N", 0.8333, 0.6667, 0.376], ["N", 0.8333, 0.1667, 0.376], ["Ga", 0.0, 0.5, 0.3385], ["Ga", 0.1667, 0.8333, 0.3385], ["Ga", 0.0, 0.0, 0.3385], ["Ga", 0.1667, 0.3333, 0.3385], ["Ga", 0.3333, 0.6667, 0.3385], ["Ga", 0.3333, 0.1667, 0.3385], ["Ga", 0.5, 0.5, 0.3385], ["Ga", 0.6667, 0.8333, 0.3385], ["Ga", 0.5, 0.0, 0.3385], ["Ga", 0.6667, 0.3333, 0.3385], ["Ga", 0.8333, 0.6667, 0.3385], ["Ga", 0.8333, 0.1667, 0.3385], ["N", 0.1667, 0.6667, 0.3262], ["N", 0.3333, 1.0, 0.3262], ["N", 0.1667, 0.1667, 0.3262], ["N", 0.3333, 0.5, 0.3262], ["N", 0.5, 0.8333, 0.3262], ["N", 0.5, 0.3333, 0.3262], ["N", 0.6667, 0.6667, 0.3262], ["N", 0.8333, 1.0, 0.3262], ["N", 0.6667, 0.1667, 0.3262], ["N", 0.8333, 0.5, 0.3262], ["N", 0.0, 0.8333, 0.3262], ["N", 1.0, 0.3333, 0.3262], ["H", 0.3333, 1.0, 0.3067], ["H", 0.1667, 0.1667, 0.3067], ["H", 0.3333, 0.5, 0.3067], ["H", 0.5, 0.8333, 0.3067], ["H", 0.6667, 0.6667, 0.3067], ["H", 0.6667, 0.1667, 0.3067], ["H", 0.8333, 0.5, 0.3067], ["H", 0.0, 0.8333, 0.3067], ["H", 1.0, 0.3333, 0.3067], ["Ga", 0.9896, 0.4925, 0.9974], ["Ga", 0.1745, 0.83, 0.9977], ["Ga", 0.9991, 0.0008, 0.0056], ["Ga", 0.1752, 0.3467, 0.9977], ["Ga", 0.3354, 0.6686, 0.0074], ["Ga", 0.3258, 0.1614, 0.999], ["Ga", 0.5161, 0.4935, 0.9999], ["Ga", 0.6542, 0.8244, 0.9985], ["Ga", 0.5048, 0.0147, 0.9973], ["Ga", 0.6586, 0.3494, 0.0024], ["Ga", 0.8433, 0.6749, 0.9988], ["Ga", 0.8352, 0.1699, 0.9978], ["N", 0.1609, 0.6577, 0.0122], ["N", 0.3335, 0.9985, 0.0116], ["N", 0.1631, 0.1732, 0.0118], ["N", 0.3481, 0.5052, 0.0121], ["N", 0.4995, 0.843, 0.0124], ["N", 0.4852, 0.3222, 0.0151], ["N", 0.6723, 0.6689, 0.0118], ["N", 0.8259, 0.9947, 0.011], ["N", 0.6719, 0.1802, 0.0111], ["N", 0.8345, 0.5064, 0.0127], ["N", 0.0116, 0.8393, 0.0125], ["N", 0.0033, 0.3351, 0.0112], ["Ga", 0.1632, 0.6654, 0.05], ["Ga", 0.3337, 0.9998, 0.0488], ["Ga", 0.1684, 0.1693, 0.0497], ["Ga", 0.3352, 0.4981, 0.0501], ["Ga", 0.5022, 0.8373, 0.0501], ["Ga", 0.498, 0.3316, 0.0512], ["Ga", 0.6677, 0.667, 0.0492], ["Ga", 0.831, 0.9997, 0.0495], ["Ga", 0.6673, 0.1684, 0.0489], ["Ga", 0.8342, 0.501, 0.0497], ["Ga", 0.0016, 0.8326, 0.05], ["Ga", 0.0005, 0.3338, 0.0486], ["N", 0.0, 0.5, 0.062], ["N", 0.1667, 0.8333, 0.062], ["N", 0.0, 0.0, 0.062], ["N", 0.1667, 0.3333, 0.062], ["N", 0.3333, 0.6667, 0.062], ["N", 0.3333, 0.1667, 0.062], ["N", 0.5, 0.5, 0.062], ["N", 0.6667, 0.8333, 0.062], ["N", 0.5, 0.0, 0.062], ["N", 0.6667, 0.3333, 0.062], ["N", 0.8333, 0.6667, 0.062], ["N", 0.8333, 0.1667, 0.062], ["Ga", 0.0, 0.5, 0.0995], ["Ga", 0.1667, 0.8333, 0.0995], ["Ga", 0.0, 0.0, 0.0995], ["Ga", 0.1667, 0.3333, 0.0995], ["Ga", 0.3333, 0.6667, 0.0995], ["Ga", 0.3333, 0.1667, 0.0995], ["Ga", 0.5, 0.5, 0.0995], ["Ga", 0.6667, 0.8333, 0.0995], ["Ga", 0.5, 0.0, 0.0995], ["Ga", 0.6667, 0.3333, 0.0995], ["Ga", 0.8333, 0.6667, 0.0995], ["Ga", 0.8333, 0.1667, 0.0995], ["N", 0.1667, 0.6667, 0.1118], ["N", 0.3333, 1.0, 0.1118], ["N", 0.1667, 0.1667, 0.1118], ["N", 0.3333, 0.5, 0.1118], ["N", 0.5, 0.8333, 0.1118], ["N", 0.5, 0.3333, 0.1118], ["N", 0.6667, 0.6667, 0.1118], ["N", 0.8333, 1.0, 0.1118], ["N", 0.6667, 0.1667, 0.1118], ["N", 0.8333, 0.5, 0.1118], ["N", 0.0, 0.8333, 0.1118], ["N", 1.0, 0.3333, 0.1118], ["Ga", 0.1667, 0.6667, 0.1493], ["Ga", 0.3333, 1.0, 0.1493], ["Ga", 0.1667, 0.1667, 0.1493], ["Ga", 0.3333, 0.5, 0.1493], ["Ga", 0.5, 0.8333, 0.1493], ["Ga", 0.5, 0.3333, 0.1493], ["Ga", 0.6667, 0.6667, 0.1493], ["Ga", 0.8333, 1.0, 0.1493], ["Ga", 0.6667, 0.1667, 0.1493], ["Ga", 0.8333, 0.5, 0.1493], ["Ga", 0.0, 0.8333, 0.1493], ["Ga", 1.0, 0.3333, 0.1493], ["N", 0.0, 0.5, 0.1615], ["N", 0.1667, 0.8333, 0.1615], ["N", 0.0, 0.0, 0.1615], ["N", 0.1667, 0.3333, 0.1615], ["N", 0.3333, 0.6667, 0.1615], ["N", 0.3333, 0.1667, 0.1615], ["N", 0.5, 0.5, 0.1615], ["N", 0.6667, 0.8333, 0.1615], ["N", 0.5, 0.0, 0.1615], ["N", 0.6667, 0.3333, 0.1615], ["N", 0.8333, 0.6667, 0.1615], ["N", 0.8333, 0.1667, 0.1615], ["Ga", 0.0, 0.5, 0.199], ["Ga", 0.1667, 0.8333, 0.199], ["Ga", 0.0, 0.0, 0.199], ["Ga", 0.1667, 0.3333, 0.199], ["Ga", 0.3333, 0.6667, 0.199], ["Ga", 0.3333, 0.1667, 0.199], ["Ga", 0.5, 0.5, 0.199], ["Ga", 0.6667, 0.8333, 0.199], ["Ga", 0.5, 0.0, 0.199], ["Ga", 0.6667, 0.3333, 0.199], ["Ga", 0.8333, 0.6667, 0.199], ["Ga", 0.8333, 0.1667, 0.199], ["N", 0.1667, 0.6667, 0.2113], ["N", 0.3333, 1.0, 0.2113], ["N", 0.1667, 0.1667, 0.2113], ["N", 0.3333, 0.5, 0.2113], ["N", 0.5, 0.8333, 0.2113], ["N", 0.5, 0.3333, 0.2113], ["N", 0.6667, 0.6667, 0.2113], ["N", 0.8333, 1.0, 0.2113], ["N", 0.6667, 0.1667, 0.2113], ["N", 0.8333, 0.5, 0.2113], ["N", 0.0, 0.8333, 0.2113], ["N", 1.0, 0.3333, 0.2113], ["H", 0.3333, 1.0, 0.2308], ["H", 0.1667, 0.1667, 0.2308], ["H", 0.3333, 0.5, 0.2308], ["H", 0.5, 0.8333, 0.2308], ["H", 0.6667, 0.6667, 0.2308], ["H", 0.6667, 0.1667, 0.2308], ["H", 0.8333, 0.5, 0.2308], ["H", 0.0, 0.8333, 0.2308], ["H", 1.0, 0.3333, 0.2308], ["Sr", 0.9258, 0.7708, 0.7137], ["O", 0.6859, 0.3599, 0.5724], ["Y", 0.4658, 0.5639, 0.8301], ["O", 0.7556, 0.1162, 0.5728], ["O", 0.4369, 0.8647, 0.9097], ["Sr", 0.0753, 0.7904, 0.7728], ["Sr", 0.3463, 0.6533, 0.9412], ["O", 0.8928, 0.7215, 0.9656], ["O", 0.0064, 0.9686, 0.8593], ["O", 0.8194, 0.5829, 0.7446], ["O", 0.1249, 0.2241, 0.9066], ["O", 0.822, 0.9026, 0.7366], ["Sr", 0.6699, 0.9806, 0.9387], ["O", 0.5776, 0.7856, 0.8037], ["O", 0.9403, 0.5307, 0.7961], ["Sr", 0.0209, 0.3292, 0.9366], ["Sr", 0.4128, 0.5292, 0.6623], ["O", 0.5787, 0.5055, 0.8016], ["O", 0.1113, 0.8393, 0.9074], ["Y", 0.966, 0.0773, 0.759], ["O", 0.7733, 0.2095, 0.9076], ["O", 0.6927, 0.3289, 0.8609], ["Sr", 0.6841, 0.2965, 0.9443], ["Sr", 0.1978, 0.4019, 0.7203], ["O", 0.2907, 0.5015, 0.8017], ["Sr", 0.4996, 0.9367, 0.656], ["O", 0.158, 0.9047, 0.734], ["Y", 0.9297, 0.4611, 0.7581], ["O", 0.8211, 0.5746, 0.91], ["O", 0.3855, 0.7052, 0.6861], ["O", 0.9583, 0.9192, 0.6344], ["Sr", 0.6902, 0.6602, 0.9413], ["Sr", 0.5218, 0.266, 0.6661], ["Sr", 0.1494, 0.342, 0.5943], ["O", 0.3971, 0.3792, 0.8531], ["Sr", 0.1432, 0.8965, 0.8328], ["O", 0.4766, 0.5609, 0.9163], ["Sr", 0.7054, 0.7067, 0.7728], ["O", 0.0322, 0.6733, 0.8574], ["O", 0.7036, 0.0177, 0.6839], ["Sr", 0.7975, 0.8983, 0.8299], ["O", 0.0984, 0.7751, 0.5711], ["Sr", 0.1393, 0.5737, 0.8239], ["O", 0.0175, 0.3221, 0.6875], ["O", 0.9446, 0.4725, 0.9629], ["Sr", 0.3652, 0.3693, 0.7783], ["O", 0.95, 0.9226, 0.7907], ["O", 0.8421, 0.1619, 0.9634], ["Sr", 0.0832, 0.5239, 0.6595], ["Sr", 0.62, 0.8067, 0.7071], ["Sr", 0.9208, 0.1042, 0.66], ["O", 0.0425, 0.4657, 0.5735], ["Sr", 0.1568, 0.9017, 0.6548], ["O", 0.9083, 0.2495, 0.7514], ["Sr", 0.2513, 0.162, 0.8762], ["O", 0.6733, 0.998, 0.8594], ["O", 0.6128, 0.2976, 0.7114], ["O", 0.5767, 0.1888, 0.6274], ["O", 0.2184, 0.4114, 0.9644], ["O", 0.7893, 0.8577, 0.9069], ["Sr", 0.3241, 0.1338, 0.7192], ["O", 0.6083, 0.4416, 0.9725], ["Sr", 0.3652, 0.687, 0.7731], ["Sr", 0.8134, 0.6555, 0.6457], ["Sr", 0.4988, 0.6672, 0.6005], ["O", 0.5887, 0.7765, 0.9655], ["Sr", 0.3304, 0.323, 0.9353], ["O", 0.5315, 0.0545, 0.963], ["Sr", 0.4928, 0.0074, 0.5946], ["O", 0.3477, 0.9806, 0.8605], ["O", 0.4171, 0.4565, 0.5728], ["O", 0.2035, 0.7931, 0.9644], ["Sr", 0.7535, 0.4985, 0.8266], ["O", 0.1439, 0.5924, 0.7453], ["O", 0.3031, 0.1528, 0.9649], ["O", 0.0142, 0.0649, 0.5727], ["O", 0.6172, 0.9046, 0.6194], ["O", 0.5666, 0.5028, 0.6343], ["O", 0.6989, 0.672, 0.8546], ["Y", 0.8178, 0.9965, 0.5989], ["Y", 0.5967, 0.4822, 0.7187], ["Sr", 0.5768, 0.4494, 0.8848], ["O", 0.0406, 0.7031, 0.6811], ["Sr", 0.3284, 0.9993, 0.9368], ["O", 0.3534, 0.7279, 0.5733], ["Sr", 0.9087, 0.4509, 0.8853], ["O", 0.9647, 0.5672, 0.6253], ["O", 0.2534, 0.8021, 0.8019], ["Sr", 0.7878, 0.2167, 0.7096], ["Y", 0.5834, 0.1278, 0.8805], ["O", 0.3518, 0.6885, 0.8541], ["O", 0.9453, 0.2049, 0.6195], ["Y", 0.9128, 0.7793, 0.8856], ["O", 0.3426, 0.1266, 0.5744], ["Sr", 0.5107, 0.3373, 0.5991], ["Sr", 0.557, 0.7581, 0.8848], ["Y", 0.2432, 0.7684, 0.8847], ["Sr", 0.4713, 0.901, 0.8285], ["O", 0.7023, 0.8092, 0.5727], ["Sr", 0.2356, 0.7725, 0.7093], ["O", 0.3542, 0.0264, 0.6811], ["Y", 0.1609, 0.6632, 0.5998], ["O", 0.6929, 0.6459, 0.6906], ["O", 0.2753, 0.8697, 0.6202], ["O", 0.485, 0.5624, 0.7463], ["O", 0.4748, 0.2152, 0.9073], ["O", 0.2524, 0.5402, 0.6242], ["Sr", 0.8239, 0.3304, 0.6041], ["O", 0.1815, 0.2115, 0.7475], ["Sr", 0.9003, 0.0848, 0.8872], ["Sr", 0.1285, 0.9626, 0.5959], ["Y", 0.017, 0.6693, 0.9398], ["O", 0.1263, 0.5811, 0.9131], ["O", 0.3896, 0.3647, 0.6963]]}, "structure_after_r2scan": {"lattice_angstrom": [[9.567, 5.524, 0.0], [-9.567, 5.524, 0.0], [0.0, 0.0, 52.199]], "sites_fractional": [["Ga", 0.0057, 0.4962, 0.5403], ["Ga", 0.1556, 0.8223, 0.5388], ["Ga", 0.998, 0.0095, 0.5393], ["Ga", 0.1663, 0.3339, 0.5303], ["Ga", 0.3327, 0.6747, 0.5397], ["Ga", 0.3355, 0.1623, 0.5409], ["Ga", 0.4841, 0.4898, 0.5398], ["Ga", 0.6714, 0.8293, 0.539], ["Ga", 0.4993, 0.9981, 0.5301], ["Ga", 0.6672, 0.339, 0.5387], ["Ga", 0.8326, 0.6659, 0.5333], ["Ga", 0.8197, 0.1579, 0.5392], ["N", 0.1642, 0.6632, 0.5252], ["N", 0.3263, 0.9917, 0.5258], ["N", 0.172, 0.1674, 0.5255], ["N", 0.3296, 0.5069, 0.5246], ["N", 0.5054, 0.8328, 0.5251], ["N", 0.4955, 0.3301, 0.526], ["N", 0.6587, 0.6553, 0.5258], ["N", 0.8304, 0.9993, 0.5251], ["N", 0.6629, 0.1708, 0.5244], ["N", 0.8412, 0.5023, 0.5257], ["N", 0.9962, 0.8393, 0.5257], ["N", 0.9915, 0.3238, 0.5255], ["Ga", 0.1664, 0.6658, 0.4885], ["Ga", 0.3302, 0.9991, 0.4878], ["Ga", 0.1676, 0.1646, 0.4877], ["Ga", 0.3351, 0.5032, 0.4874], ["Ga", 0.5008, 0.831, 0.4875], ["Ga", 0.4991, 0.3329, 0.4889], ["Ga", 0.6644, 0.6648, 0.4881], ["Ga", 0.8331, 0.0001, 0.4884], ["Ga", 0.6683, 0.1693, 0.4872], ["Ga", 0.835, 0.4996, 0.4881], ["Ga", 0.0003, 0.8353, 0.488], ["Ga", 0.9967, 0.3323, 0.4877], ["N", 0.0, 0.5, 0.4755], ["N", 0.1667, 0.8333, 0.4755], ["N", 0.0, 0.0, 0.4755], ["N", 0.1667, 0.3333, 0.4755], ["N", 0.3333, 0.6667, 0.4755], ["N", 0.3333, 0.1667, 0.4755], ["N", 0.5, 0.5, 0.4755], ["N", 0.6667, 0.8333, 0.4755], ["N", 0.5, 0.0, 0.4755], ["N", 0.6667, 0.3333, 0.4755], ["N", 0.8333, 0.6667, 0.4755], ["N", 0.8333, 0.1667, 0.4755], ["Ga", 0.0, 0.5, 0.438], ["Ga", 0.1667, 0.8333, 0.438], ["Ga", 0.0, 0.0, 0.438], ["Ga", 0.1667, 0.3333, 0.438], ["Ga", 0.3333, 0.6667, 0.438], ["Ga", 0.3333, 0.1667, 0.438], ["Ga", 0.5, 0.5, 0.438], ["Ga", 0.6667, 0.8333, 0.438], ["Ga", 0.5, 0.0, 0.438], ["Ga", 0.6667, 0.3333, 0.438], ["Ga", 0.8333, 0.6667, 0.438], ["Ga", 0.8333, 0.1667, 0.438], ["N", 0.1667, 0.6667, 0.4257], ["N", 0.3333, 1.0, 0.4257], ["N", 0.1667, 0.1667, 0.4257], ["N", 0.3333, 0.5, 0.4257], ["N", 0.5, 0.8333, 0.4257], ["N", 0.5, 0.3333, 0.4257], ["N", 0.6667, 0.6667, 0.4257], ["N", 0.8333, 1.0, 0.4257], ["N", 0.6667, 0.1667, 0.4257], ["N", 0.8333, 0.5, 0.4257], ["N", 0.0, 0.8333, 0.4257], ["N", 1.0, 0.3333, 0.4257], ["Ga", 0.1667, 0.6667, 0.3882], ["Ga", 0.3333, 1.0, 0.3882], ["Ga", 0.1667, 0.1667, 0.3882], ["Ga", 0.3333, 0.5, 0.3882], ["Ga", 0.5, 0.8333, 0.3882], ["Ga", 0.5, 0.3333, 0.3882], ["Ga", 0.6667, 0.6667, 0.3882], ["Ga", 0.8333, 1.0, 0.3882], ["Ga", 0.6667, 0.1667, 0.3882], ["Ga", 0.8333, 0.5, 0.3882], ["Ga", 0.0, 0.8333, 0.3882], ["Ga", 1.0, 0.3333, 0.3882], ["N", 0.0, 0.5, 0.376], ["N", 0.1667, 0.8333, 0.376], ["N", 0.0, 0.0, 0.376], ["N", 0.1667, 0.3333, 0.376], ["N", 0.3333, 0.6667, 0.376], ["N", 0.3333, 0.1667, 0.376], ["N", 0.5, 0.5, 0.376], ["N", 0.6667, 0.8333, 0.376], ["N", 0.5, 0.0, 0.376], ["N", 0.6667, 0.3333, 0.376], ["N", 0.8333, 0.6667, 0.376], ["N", 0.8333, 0.1667, 0.376], ["Ga", 0.0, 0.5, 0.3385], ["Ga", 0.1667, 0.8333, 0.3385], ["Ga", 0.0, 0.0, 0.3385], ["Ga", 0.1667, 0.3333, 0.3385], ["Ga", 0.3333, 0.6667, 0.3385], ["Ga", 0.3333, 0.1667, 0.3385], ["Ga", 0.5, 0.5, 0.3385], ["Ga", 0.6667, 0.8333, 0.3385], ["Ga", 0.5, 0.0, 0.3385], ["Ga", 0.6667, 0.3333, 0.3385], ["Ga", 0.8333, 0.6667, 0.3385], ["Ga", 0.8333, 0.1667, 0.3385], ["N", 0.1667, 0.6667, 0.3262], ["N", 0.3333, 1.0, 0.3262], ["N", 0.1667, 0.1667, 0.3262], ["N", 0.3333, 0.5, 0.3262], ["N", 0.5, 0.8333, 0.3262], ["N", 0.5, 0.3333, 0.3262], ["N", 0.6667, 0.6667, 0.3262], ["N", 0.8333, 1.0, 0.3262], ["N", 0.6667, 0.1667, 0.3262], ["N", 0.8333, 0.5, 0.3262], ["N", 0.0, 0.8333, 0.3262], ["N", 1.0, 0.3333, 0.3262], ["H", 0.3333, 1.0, 0.3067], ["H", 0.1667, 0.1667, 0.3067], ["H", 0.3333, 0.5, 0.3067], ["H", 0.5, 0.8333, 0.3067], ["H", 0.6667, 0.6667, 0.3067], ["H", 0.6667, 0.1667, 0.3067], ["H", 0.8333, 0.5, 0.3067], ["H", 0.0, 0.8333, 0.3067], ["H", 1.0, 0.3333, 0.3067], ["Ga", 0.9909, 0.4921, 0.9976], ["Ga", 0.1761, 0.8297, 0.9978], ["Ga", 0.0005, 0.0006, 0.0052], ["Ga", 0.1765, 0.346, 0.9978], ["Ga", 0.336, 0.6689, 0.0068], ["Ga", 0.3276, 0.1612, 0.9989], ["Ga", 0.5166, 0.4935, 1.0], ["Ga", 0.6558, 0.8236, 0.9986], ["Ga", 0.5064, 0.014, 0.9973], ["Ga", 0.66, 0.3497, 0.0018], ["Ga", 0.8456, 0.6746, 0.9988], ["Ga", 0.8368, 0.1694, 0.9979], ["N", 0.1617, 0.6575, 0.0124], ["N", 0.3352, 0.9983, 0.0117], ["N", 0.1648, 0.1727, 0.0117], ["N", 0.3489, 0.5057, 0.012], ["N", 0.5007, 0.8423, 0.0123], ["N", 0.487, 0.3226, 0.0151], ["N", 0.6738, 0.668, 0.0118], ["N", 0.8274, 0.9942, 0.0112], ["N", 0.6733, 0.1805, 0.011], ["N", 0.8356, 0.5058, 0.0127], ["N", 0.0133, 0.8398, 0.0125], ["N", 0.0047, 0.3348, 0.0113], ["Ga", 0.1634, 0.6652, 0.0499], ["Ga", 0.3339, 0.9998, 0.0488], ["Ga", 0.1684, 0.1692, 0.0496], ["Ga", 0.3354, 0.4985, 0.0499], ["Ga", 0.502, 0.8372, 0.05], ["Ga", 0.4982, 0.3316, 0.051], ["Ga", 0.6679, 0.6668, 0.0492], ["Ga", 0.8312, 0.9995, 0.0494], ["Ga", 0.6675, 0.1688, 0.0487], ["Ga", 0.8341, 0.5009, 0.0496], ["Ga", 0.0019, 0.8327, 0.0499], ["Ga", 0.0007, 0.3339, 0.0486], ["N", 0.0, 0.5, 0.062], ["N", 0.1667, 0.8333, 0.062], ["N", 0.0, 0.0, 0.062], ["N", 0.1667, 0.3333, 0.062], ["N", 0.3333, 0.6667, 0.062], ["N", 0.3333, 0.1667, 0.062], ["N", 0.5, 0.5, 0.062], ["N", 0.6667, 0.8333, 0.062], ["N", 0.5, 0.0, 0.062], ["N", 0.6667, 0.3333, 0.062], ["N", 0.8333, 0.6667, 0.062], ["N", 0.8333, 0.1667, 0.062], ["Ga", 0.0, 0.5, 0.0995], ["Ga", 0.1667, 0.8333, 0.0995], ["Ga", 0.0, 0.0, 0.0995], ["Ga", 0.1667, 0.3333, 0.0995], ["Ga", 0.3333, 0.6667, 0.0995], ["Ga", 0.3333, 0.1667, 0.0995], ["Ga", 0.5, 0.5, 0.0995], ["Ga", 0.6667, 0.8333, 0.0995], ["Ga", 0.5, 0.0, 0.0995], ["Ga", 0.6667, 0.3333, 0.0995], ["Ga", 0.8333, 0.6667, 0.0995], ["Ga", 0.8333, 0.1667, 0.0995], ["N", 0.1667, 0.6667, 0.1118], ["N", 0.3333, 1.0, 0.1118], ["N", 0.1667, 0.1667, 0.1118], ["N", 0.3333, 0.5, 0.1118], ["N", 0.5, 0.8333, 0.1118], ["N", 0.5, 0.3333, 0.1118], ["N", 0.6667, 0.6667, 0.1118], ["N", 0.8333, 1.0, 0.1118], ["N", 0.6667, 0.1667, 0.1118], ["N", 0.8333, 0.5, 0.1118], ["N", 0.0, 0.8333, 0.1118], ["N", 1.0, 0.3333, 0.1118], ["Ga", 0.1667, 0.6667, 0.1493], ["Ga", 0.3333, 1.0, 0.1493], ["Ga", 0.1667, 0.1667, 0.1493], ["Ga", 0.3333, 0.5, 0.1493], ["Ga", 0.5, 0.8333, 0.1493], ["Ga", 0.5, 0.3333, 0.1493], ["Ga", 0.6667, 0.6667, 0.1493], ["Ga", 0.8333, 1.0, 0.1493], ["Ga", 0.6667, 0.1667, 0.1493], ["Ga", 0.8333, 0.5, 0.1493], ["Ga", 0.0, 0.8333, 0.1493], ["Ga", 1.0, 0.3333, 0.1493], ["N", 0.0, 0.5, 0.1615], ["N", 0.1667, 0.8333, 0.1615], ["N", 0.0, 0.0, 0.1615], ["N", 0.1667, 0.3333, 0.1615], ["N", 0.3333, 0.6667, 0.1615], ["N", 0.3333, 0.1667, 0.1615], ["N", 0.5, 0.5, 0.1615], ["N", 0.6667, 0.8333, 0.1615], ["N", 0.5, 0.0, 0.1615], ["N", 0.6667, 0.3333, 0.1615], ["N", 0.8333, 0.6667, 0.1615], ["N", 0.8333, 0.1667, 0.1615], ["Ga", 0.0, 0.5, 0.199], ["Ga", 0.1667, 0.8333, 0.199], ["Ga", 0.0, 0.0, 0.199], ["Ga", 0.1667, 0.3333, 0.199], ["Ga", 0.3333, 0.6667, 0.199], ["Ga", 0.3333, 0.1667, 0.199], ["Ga", 0.5, 0.5, 0.199], ["Ga", 0.6667, 0.8333, 0.199], ["Ga", 0.5, 0.0, 0.199], ["Ga", 0.6667, 0.3333, 0.199], ["Ga", 0.8333, 0.6667, 0.199], ["Ga", 0.8333, 0.1667, 0.199], ["N", 0.1667, 0.6667, 0.2113], ["N", 0.3333, 1.0, 0.2113], ["N", 0.1667, 0.1667, 0.2113], ["N", 0.3333, 0.5, 0.2113], ["N", 0.5, 0.8333, 0.2113], ["N", 0.5, 0.3333, 0.2113], ["N", 0.6667, 0.6667, 0.2113], ["N", 0.8333, 1.0, 0.2113], ["N", 0.6667, 0.1667, 0.2113], ["N", 0.8333, 0.5, 0.2113], ["N", 0.0, 0.8333, 0.2113], ["N", 1.0, 0.3333, 0.2113], ["H", 0.3333, 1.0, 0.2308], ["H", 0.1667, 0.1667, 0.2308], ["H", 0.3333, 0.5, 0.2308], ["H", 0.5, 0.8333, 0.2308], ["H", 0.6667, 0.6667, 0.2308], ["H", 0.6667, 0.1667, 0.2308], ["H", 0.8333, 0.5, 0.2308], ["H", 0.0, 0.8333, 0.2308], ["H", 1.0, 0.3333, 0.2308], ["Sr", 0.9243, 0.7384, 0.7141], ["O", 0.6883, 0.371, 0.5722], ["Y", 0.4702, 0.5525, 0.8304], ["O", 0.7559, 0.123, 0.5722], ["O", 0.4426, 0.8623, 0.9095], ["Sr", 0.0706, 0.7639, 0.7735], ["Sr", 0.3496, 0.6497, 0.9408], ["O", 0.8975, 0.7203, 0.9658], ["O", 0.0102, 0.9613, 0.8595], ["O", 0.8233, 0.555, 0.7456], ["O", 0.1283, 0.2199, 0.9069], ["O", 0.8266, 0.8769, 0.7371], ["Sr", 0.673, 0.9787, 0.9386], ["O", 0.5789, 0.7676, 0.8043], ["O", 0.946, 0.5134, 0.797], ["Sr", 0.0228, 0.3252, 0.9367], ["Sr", 0.4054, 0.5076, 0.6618], ["O", 0.5772, 0.4861, 0.8024], ["O", 0.1168, 0.8369, 0.9076], ["Y", 0.9671, 0.052, 0.7595], ["O", 0.7776, 0.2036, 0.9079], ["O", 0.6982, 0.323, 0.8617], ["Sr", 0.6844, 0.295, 0.9435], ["Sr", 0.1983, 0.3764, 0.7204], ["O", 0.2933, 0.4862, 0.8029], ["Sr", 0.4904, 0.8997, 0.6578], ["O", 0.1555, 0.8735, 0.7345], ["Y", 0.933, 0.4353, 0.7595], ["O", 0.8266, 0.5703, 0.9106], ["O", 0.3913, 0.6837, 0.6865], ["O", 0.967, 0.9091, 0.6379], ["Sr", 0.6959, 0.6597, 0.9412], ["Sr", 0.5106, 0.2267, 0.6685], ["Sr", 0.1495, 0.341, 0.5941], ["O", 0.4006, 0.3723, 0.8546], ["Sr", 0.1456, 0.8877, 0.8327], ["O", 0.4814, 0.5578, 0.9168], ["Sr", 0.7054, 0.6827, 0.773], ["O", 0.0389, 0.6696, 0.8581], ["O", 0.698, 0.9937, 0.6847], ["Sr", 0.8003, 0.8865, 0.83], ["O", 0.0973, 0.7769, 0.5716], ["Sr", 0.1454, 0.564, 0.8251], ["O", 0.0139, 0.2962, 0.688], ["O", 0.9477, 0.4703, 0.9631], ["Sr", 0.3643, 0.3506, 0.7792], ["O", 0.9529, 0.902, 0.7917], ["O", 0.8468, 0.1569, 0.9638], ["Sr", 0.0659, 0.4917, 0.6585], ["Sr", 0.6246, 0.7825, 0.7077], ["Sr", 0.9131, 0.0836, 0.6596], ["O", 0.042, 0.4658, 0.5733], ["Sr", 0.1483, 0.8666, 0.656], ["O", 0.9056, 0.2203, 0.7527], ["Sr", 0.2549, 0.1543, 0.8767], ["O", 0.6763, 0.9908, 0.8597], ["O", 0.6037, 0.2657, 0.7125], ["O", 0.5822, 0.2065, 0.6265], ["O", 0.2213, 0.4085, 0.9645], ["O", 0.7931, 0.8505, 0.9065], ["Sr", 0.3178, 0.1028, 0.7207], ["O", 0.6103, 0.4395, 0.9724], ["Sr", 0.3653, 0.6689, 0.7738], ["Sr", 0.8054, 0.6462, 0.6447], ["Sr", 0.4993, 0.6693, 0.6003], ["O", 0.5921, 0.7746, 0.9656], ["Sr", 0.3332, 0.32, 0.9353], ["O", 0.5351, 0.0529, 0.9631], ["Sr", 0.4903, 0.0129, 0.5963], ["O", 0.3542, 0.975, 0.8604], ["O", 0.411, 0.4556, 0.5721], ["O", 0.2075, 0.7915, 0.9648], ["Sr", 0.758, 0.4868, 0.827], ["O", 0.1466, 0.562, 0.7462], ["O", 0.3051, 0.1491, 0.965], ["O", 0.0121, 0.0619, 0.573], ["O", 0.6195, 0.9109, 0.6194], ["O", 0.5674, 0.5306, 0.6303], ["O", 0.704, 0.6626, 0.8548], ["Y", 0.8129, 0.0021, 0.5973], ["Y", 0.5923, 0.4546, 0.7184], ["Sr", 0.5827, 0.4439, 0.8852], ["O", 0.0414, 0.669, 0.6827], ["Sr", 0.3316, 0.9959, 0.9367], ["O", 0.3507, 0.7271, 0.573], ["Sr", 0.9138, 0.4461, 0.8857], ["O", 0.9675, 0.5689, 0.6253], ["O", 0.2567, 0.7881, 0.8021], ["Sr", 0.7854, 0.1919, 0.7109], ["Y", 0.5869, 0.1199, 0.8804], ["O", 0.3566, 0.6833, 0.8545], ["O", 0.9451, 0.2026, 0.6198], ["Y", 0.9181, 0.7734, 0.8856], ["O", 0.3414, 0.1292, 0.575], ["Sr", 0.5116, 0.3454, 0.599], ["Sr", 0.5604, 0.7516, 0.8847], ["Y", 0.2481, 0.7653, 0.8847], ["Sr", 0.4755, 0.891, 0.8287], ["O", 0.7006, 0.813, 0.5724], ["Sr", 0.2343, 0.7404, 0.7104], ["O", 0.3496, 0.993, 0.6821], ["Y", 0.161, 0.6618, 0.5998], ["O", 0.6932, 0.6191, 0.6907], ["O", 0.2775, 0.8661, 0.6203], ["O", 0.4893, 0.5397, 0.7462], ["O", 0.4822, 0.211, 0.9078], ["O", 0.2475, 0.5352, 0.6244], ["Sr", 0.823, 0.3333, 0.6035], ["O", 0.183, 0.1877, 0.748], ["Sr", 0.904, 0.0784, 0.8871], ["Sr", 0.1266, 0.9618, 0.5974], ["Y", 0.0215, 0.6671, 0.9398], ["O", 0.1309, 0.5793, 0.9135], ["O", 0.3915, 0.3396, 0.6954]]}, "definitions": "The barrier for holes is the channel's valence edge less the insulator's, and that for electrons is the insulator's conduction edge less the channel's. By our own rule, the glass's valence edge passes over one filled level for every 20 anions, which in oxides usually puts it 0.2 to 0.7 eV under the highest, and with nitrogen can put it further. Its conduction edge passes over up to as many empty levels that are spread over fewer than ten atoms.", "run_times": ["r²SCAN and HSE06 on the channel's crystal (4 atoms): 11 s on 16 vCPUs (Intel Xeon).", "melt, quench and vibrations of the glass with PET-MAD, 6 runs (105 atoms): 1,446 to 1,739 s each on 4 vCPUs (AMD EPYC).", "r²SCAN relaxation of the glass in the DFT code, 6 runs (105 atoms): 186 to 586 s each on 16 vCPUs (Intel Xeon).", "levels of the glass in the DFT code, once with HSE06 and twice with dielectric-dependent PBE0, 6 runs (105 atoms): 464 to 1,148 s each on 16 vCPUs (Intel Xeon).", "melt and quench of the insulator on the channel with PET-MAD, 10 runs (282 atoms): 878 to 1,743 s each on 16 vCPUs (AMD EPYC, Intel Xeon).", "r²SCAN relaxation of the stack in the DFT code, 10 runs (372 atoms): 611 to 2,356 s each on 16 vCPUs (Intel Xeon)."]}